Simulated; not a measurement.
{"formula": "Tl3CeY2Se6", "space_group": "C2/m", "property": "effective masses", "method": {"name": "r²SCAN+rVV10 without spin–orbit coupling or phonons, as the bare bands' conductivity masses, averaged over each edge's carriers at 300 K", "program": "The DFT code and BoltzTraP2 26.3.1"}, "notes": ["A carrier's mass is the harmonic mean over directions.", "The distance to the next band is the least at one k-point, among the states within 0.1 eV of the edge.", "A density-of-states mass is that of one band with both spins which would hold as many carriers.", "Spin–orbit coupling on its heavy atoms can change the masses markedly.", "The moments are held in their order, which a real crystal may have lost at 300 K. Another order, even of nearly the same energy, can halve or double a heavy mass.", "Values are capped at 50 mₑ. A heavier mass is only rough, and the interpolation's noise can make it far too light.", "Coordinates of k are in the reciprocal axes of the conventional cell.", "The remaining notes are on the crystal's structure and ground state.", "r²SCAN leaves the 4f electron of trivalent Ce at the Fermi level, which can make an insulator a metal. A partly filled 4f shell has several states in r²SCAN, and a calculation can end in one that is up to 0.1 eV per atom above the lowest.", "The ground state leaves out spin–orbit coupling, which may narrow or close its gap.", "r²SCAN+rVV10 can choose the wrong magnetic order, or give one to a crystal that really has none."], "caution": "Some of these results are doubtful; see the notes after them.", "values": {"electron_mass_mₑ": 7.1, "electron_masses_by_direction_mₑ": {"at 4° from the normal to the bc plane": 5.3, "at 4° from c": 7.5, "along b": 9.7}, "electron_density_of_states_mass_mₑ": 6.3, "effective_density_of_conduction_states_at_300_K_per_cm3": 4e+20, "conduction_bottom_at": "zone-boundary point k = (0.5, 0.5, −0.5)", "distance_to_the_next_conduction_band_of_its_spin_eV": 0.0, "distance_to_the_conduction_bottom_of_the_other_spin_eV": 0.24, "hole_mass_mₑ": "over 50", "hole_masses_by_direction_mₑ": {"at 4° from a": "over 50", "along b": "over 50", "at 4° from the normal to the ab plane": "over 50"}, "hole_density_of_states_mass_mₑ": 20, "effective_density_of_valence_states_at_300_K_per_cm3": 2.2e+21, "valence_top_at": "zone-boundary point k = (0, 1, 0.5)", "distance_to_the_next_valence_band_of_its_spin_eV": 0.48, "distance_to_the_valence_top_of_the_other_spin_eV": 0.43}, "structure": {"cell": {"a": 7.287, "b": 12.615, "c": 8.042, "beta": 107.57}, "sites": [["Tl", "2a", 0, 0, 0], ["Tl", "4g", 0, 0.3355, 0], ["Ce", "2d", 0, 0.5, 0.5], ["Y", "4h", 0, 0.1668, 0.5], ["Se", "4i", 0.226, 0, 0.7067], ["Se", "8j", 0.2413, 0.3285, 0.7093]], "relaxed_in": "r²SCAN+rVV10", "starting_structure": "a calculated one from the Alexandria database"}, "ground_state": {"method": "r²SCAN+rVV10", "program": "dft", "energy_above_hull_meV_per_atom": 3, "magnetic_order": "ferromagnetic", "kind_of_order_is_decided_in_this_method": false}, "notes_on_the_results": {"notes": ["The valence band comes within 0.02 eV of its top at the zone-boundary point k = (0.5, 0.5, −0.5) too.", "Holes, whose edge lies at the zone-boundary point k = (0, 1, 0.5): 1100 mₑ at 4° from a, 1200 along b and 1800 at 4° from the normal to the ab plane, with a harmonic mean of 1300. Their band comes within 0.02 eV of that edge at the zone-boundary point k = (0.5, 0.5, −0.5), where the gap counts as direct. Their density-of-states mass, that of one band with both spins which would hold as many carriers as all their valleys do, is 19.7 mₑ. At the edge's own wavevector, the next band of its spin lies 1.33 eV lower. Among the states within 0.1 eV of the edge, that vertical distance falls to about 0.48 eV. The other spin's edge lies about 0.43 eV lower.", "HSE06 puts the conduction bottom near k = (0.56, 0.33, −0.51), so the electrons' masses may differ from these.", "HSE06 puts the valence top at zone-boundary point k = (0, 0, 0.5), so the holes' masses may differ from these.", "The gap of these bands, 0.96 eV, is well under HSE06's, 1.86, so their edges may be other states than the real ones, or have other shapes.", "The conduction band may be cerium's 4f, which r²SCAN misplaces.", "The remaining notes are on the crystal's structure and ground state.", "The magnetic order is undecided, since the states that were compared may fill their orbitals differently.", "Beside the open 4f shell of trivalent Ce, the gap in r²SCAN+rVV10 usually opens at the 4f levels, and one of this size was typically a third of HSE06's in our tests."], "on_the_method": {"known_error": "We have no test on magnets or on bands as narrow as its electrons' and holes', whose masses depend strongly on the functional, and whose real carriers often hop as small polarons."}}, "run_times": {"this_property": ["r²SCAN+rVV10 single point with band energies, 8 runs (12 atoms, 5×5×5 k-mesh, spin-polarised): from 36 s (bands at 28 k-points) to 4.0 min (bands at 285 k-points) on 16 vCPUs, summing to 18 min.", "BoltzTraP2, band interpolation and Boltzmann transport (12 atoms, 11 bands, 590 irreducible k-points): 26 s on 4 vCPUs (Intel Xeon).", "Together these used 4.7 vCPU-hours."]}}